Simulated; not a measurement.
{"formula": "Na2MnRuO6", "space_group": "P2_1/c", "property": "Bader charges", "method": {"name": "r²SCAN+U (U = 1.7 eV on Mn), with Bader's analysis of the density", "program": "our DFT code", "known_error": "In our tests on over 100 crystals, our DFT code's and VASP's mean charges of an element differed by 0.01 e in the median, and by about 0.3 e at most, in perchlorates, where our DFT code's match a calculation with all the electrons."}, "notes": ["A Bader charge is not an oxidation state: in a salt it's usually smaller, and in an alloy it also counts how the atoms share the space.", "Our own script averages the atoms' charges, and gives any maximum of the density on a bond between two like atoms of a non-metal or metalloid to those atoms.", "Electrons between the atoms, as in an electride, count as an atom's unless the density has a maximum there.", "The remaining notes are on the crystal's structure and ground state.", "r²SCAN+U can choose the wrong magnetic order, or give one to a crystal that really has none."], "caution": "The crystal's structure or ground state is in some doubt; see the notes after the results.", "structure": {"cell": {"a": 5.209, "b": 5.256, "c": 9.063, "beta": 125.09}, "sites": [["Na", "4e", 0.2559, 0.0356, 0.7494], ["Mn", "2a", 0, 0, 0], ["Ru", "2d", 0.5, 0, 0.5], ["O", "4e", 0.1787, 0.0114, 0.2486], ["O", "4e", 0.2408, 0.7095, 0.0351], ["O", "4e", 0.3277, 0.207, 0.0363]], "relaxed_in": "r²SCAN+U (U = 1.7 eV on Mn)", "starting_structure": "a calculated one from the Open Quantum Materials Database"}, "values": {"mean_charges_e": {"Na": 0.89, "Mn": 2.05, "Ru": 2.26, "O": -1.01}, "mean_basin_volumes_Å3": {"Na": 7.3, "Mn": 6.5, "Ru": 9.2, "O": 11.9}}, "ground_state": {"method": "r²SCAN+U", "program": "our DFT code", "energy_above_hull_meV_per_atom": 98, "magnetic_order": "ferrimagnetic"}, "notes_on_the_results": {"notes": ["The remaining notes are on the crystal's structure and ground state.", "The crystal comes out as a metal with its U, which suits insulators: a U favours moments, and an order of charges or orbitals that would open a gap can be missed.", "The ground state leaves out spin–orbit coupling, which is strong on Ru, and can change or remove the moments, and with them the order and any gap."]}, "run_times": {"this_property": ["Our DFT code, r²SCAN+U single point with Bader charges (20 atoms, 480 k-points, spin-polarised): 82 s on 16 vCPUs (Intel Xeon)."]}}